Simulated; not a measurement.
{"formula": "ZnFe3O(PO4)3", "space_group": "P2_1/m", "property": "orbital make-up of the electronic states", "method": {"name": "r²SCAN+U (U = 2.5 eV on Fe), with Löwdin's projections of the states", "program": "our DFT code", "known_error": "In our tests on eleven compounds of Cr to Ni, VASP's U, which acts on other orbitals than our DFT code's, gave the d states 1 to 9 points more of the valence edge, in one made the lowest empty state another band's, and moved the d states' centre up by up to 0.4 eV and the anion's p down by up to 0.6 in the five where those were compared, while another choice of orbitals often changes a share by 10 to 60% of itself."}, "notes": ["Our DFT code projects the states on free atoms' orbitals, made orthogonal by Löwdin's method, and our own script averages over energy, so counts and shares are approximate.", "A shell's centre is the mean energy of the middle 80% of its filled states, over all its element's atoms, and its marks are the means around their 10% and 90% points. Its count includes its share of the bonds, so a formally empty shell has one too.", "What a shell has below the lowest energy that is counted, as in the 2s bands of N, O and F, is left out, so its count can be short.", "In our tests against measurement (in arXiv:1505.05245 and arXiv:2007.11150), r²SCAN put the d states of Zn and Cd 1.6 to 3.2 eV too high.", "Energies are from the valence-band top, and states are counted down to −12 eV, or −17 for Zn 3d. A shell may have gaps between its marks, so its centre is a mean and needn't be a level. Weight in a distant band can pull a mark far out, and the centre too.", "The U lowers the filled states of the shell that it acts on and raises the empty ones, so these figures depend on its size.", "The shares of the highest filled and the lowest empty state are means over any states that are degenerate with them. Those within 0.3 eV can differ, since a flatter band nearby can outweigh that state.", "The rest of the states lies in shells that aren't named, such as most elements' outer s, or in no orbital, as between the atoms. Most metals' empty p shells aren't projected on, so their neighbours' counts and shares take in part of that weight.", "The remaining notes are on the crystal's structure and ground state.", "In our tests on oxides, the gap in r²SCAN with a U missed measured ones by 0.5 eV on average, and was about as often too wide as too narrow.", "r²SCAN+U can choose the wrong magnetic order, or give one to a crystal that really has none."], "values": {"filled_shells": {"Zn 3d": {"electrons_per_atom": 10.0, "centre_eV": -4.98, "lower_mark_eV": -5.9, "upper_mark_eV": -3.5}, "Fe 3d": {"electrons_per_atom": 5.6, "centre_eV": -5.87, "lower_mark_eV": -7.7, "upper_mark_eV": -2.0}, "P 3p": {"electrons_per_atom": 1.0, "centre_eV": -5.53, "lower_mark_eV": -7.4, "upper_mark_eV": -2.9}, "O 2p": {"electrons_per_atom": 5.1, "centre_eV": -3.3, "lower_mark_eV": -7.2, "upper_mark_eV": -0.9}}, "shares_within_0.3_eV_of_the_valence_band_top_percent": {"O 2p": 80, "Fe 3d": 17, "the rest": 3}, "shares_within_0.3_eV_of_the_conduction_band_bottom_percent": {"Fe 3d": 90, "O 2p": 8, "P 3p": 1, "the rest": 2}, "shares_of_the_highest_filled_state_percent": {"O 2p": 78, "Fe 3d": 19, "the rest": 2}, "shares_of_the_lowest_empty_state_percent": {"Fe 3d": 90, "O 2p": 7, "P 3p": 1, "the rest": 2}, "other_spins_edge_below_the_valence_band_top_eV": 0.11, "other_spins_edge_above_the_conduction_band_bottom_eV": 0.42, "top_and_bottom_have_opposite_spins": true}, "structure": {"cell": {"a": 7.602, "b": 6.325, "c": 9.855, "beta": 102.44}, "sites": [["Zn", "2e", 0.3729, 0.25, 0.7983], ["Fe", "2a", 0, 0, 0], ["Fe", "2e", 0.3465, 0.25, 0.2223], ["Fe", "2e", 0.7875, 0.25, 0.4149], ["P", "2e", 0.2198, 0.25, 0.5105], ["P", "2e", 0.6741, 0.25, 0.0906], ["P", "2e", 0.7361, 0.25, 0.7461], ["O", "2e", 0.0338, 0.25, 0.4133], ["O", "2e", 0.1236, 0.25, 0.1033], ["O", "2e", 0.3607, 0.25, 0.4223], ["O", "2e", 0.4905, 0.25, -0.0082], ["O", "2e", 0.6172, 0.25, 0.235], ["O", "2e", 0.7865, 0.25, 0.6051], ["O", "2e", 0.9123, 0.25, 0.8604], ["O", "4f", 0.2139, 0.5491, 0.9133], ["O", "4f", 0.247, 0.0634, 0.6153], ["O", "4f", 0.3809, 0.5608, 0.2333]], "relaxed_in": "r²SCAN+U (U = 2.5 eV on Fe)", "starting_structure": "a calculated one from the Materials Project"}, "ground_state": {"method": "r²SCAN+U", "program": "our DFT code", "energy_above_hull_meV_per_atom": 40, "magnetic_order": "ferrimagnetic"}, "run_times": {"this_property": ["Our DFT code, r²SCAN+U single point with density of states (40 atoms, 48 k-points, 432-point k-mesh for the density of states, spin-polarised): 11 min on 16 vCPUs (Intel Xeon)."]}}